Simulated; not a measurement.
{"series": "A metal's adatom takes a ligand from the terrace and desorbs (the element that it takes: Cl; the atoms of that element that it already has: 0; its other ligands, which are O atoms: 3; the atoms of that element on the cell's terrace: 1)", "what_changes": "the metal and its face", "about": "These values are gathered from the members' own records, and the series may have further members that aren't given here. A pair of members is compared in the methods that have both. The methods disagree on it if two put it in opposite orders, each by more than any stated margin, and it's otherwise too close to tell if one is within that margin. Signs are counted likewise. A percentage is null where the mean size is within the margin. Agreement between methods doesn't show that they're right.", "quantities": [{"quantity": "the barrier to the ligand's uptake, from the lowest earlier minimum, in eV"}, {"quantity": "the reaction energy of the ligand's uptake, to the lowest adsorbed product found, in eV", "methods_and_checks": [{"for": ["Re on Re(0001)", "Ru on Ru(0001)"], "about": "Plane-wave PAW DFT on slabs in the DFT code, with no zero-point terms. A learned potential proposed the structures, r²SCAN+rVV10 converged them, and any other method is a single point on those. This sort of step hasn't been checked against measurements. In a related check of 14 measured bonds of H, O, Cl and I atoms to metals, r²SCAN+rVV10 overbound by a mean 12% (28% in the four with a halogen), where RPBE erred by 5%. RPBE has no dispersion term, so can put a state that dispersion binds, as it does a large adsorbed molecule, far too high. The methods' agreement is therefore also counted without it."}, {"for": ["Ru on Ru(10-10)"], "about": "Plane-wave PAW DFT on slabs in the DFT code, with no zero-point terms. A learned potential proposed the structures, r²SCAN+rVV10 converged them, and any other method is a single point on those. This sort of step hasn't been checked against measurements. In a related check of 14 measured bonds of H, O, Cl and I atoms to metals, r²SCAN+rVV10 overbound by a mean 12% (28% in the four with a halogen), where RPBE erred by 5%. The methods' agreement is therefore also counted without them."}], "agreement": {"margin": 0.03, "rev-vdW-DF2 against r²SCAN+rVV10": {"on_each_pair's_order": {"agree": 3, "disagree": 0}, "mean_difference": -0.0233, "mean_absolute_difference_as_percent_of_the_mean_size": 11.0}, "RPBE against r²SCAN+rVV10": {"on_each_pair's_order": {"agree": 3, "disagree": 0}, "mean_difference": 0.113, "mean_absolute_difference_as_percent_of_the_mean_size": 17.8}}}, {"quantity": "the desorption energy of the lowest adsorbed product found, in eV", "methods_and_checks": [{"for": ["Re on Re(0001)", "Ru on Ru(0001)"], "about": "Plane-wave PAW DFT on slabs in the DFT code, with no zero-point terms. A learned potential proposed the structures, r²SCAN+rVV10 converged them, and any other method is a single point on those. This sort of step hasn't been checked against measurements. In a related check of 14 measured bonds of H, O, Cl and I atoms to metals, r²SCAN+rVV10 overbound by a mean 12% (28% in the four with a halogen), where RPBE erred by 5%. RPBE has no dispersion term, so can put a state that dispersion binds, as it does a large adsorbed molecule, far too high. The methods' agreement is therefore also counted without it."}, {"for": ["Ru on Ru(10-10)"], "about": "Plane-wave PAW DFT on slabs in the DFT code, with no zero-point terms. A learned potential proposed the structures, r²SCAN+rVV10 converged them, and any other method is a single point on those. This sort of step hasn't been checked against measurements. In a related check of 14 measured bonds of H, O, Cl and I atoms to metals, r²SCAN+rVV10 overbound by a mean 12% (28% in the four with a halogen), where RPBE erred by 5%. The methods' agreement is therefore also counted without them."}], "agreement": {"margin": 0.03, "all methods but RPBE": {"on_each_pair's_order": {"agree": 3, "disagree": 0}}, "all methods": {"on_each_pair's_order": {"agree": 3, "disagree": 0}}, "rev-vdW-DF2 against r²SCAN+rVV10": {"on_each_pair's_order": {"agree": 3, "disagree": 0}, "mean_difference": -0.603, "mean_absolute_difference_as_percent_of_the_mean_size": 10.1}, "RPBE against r²SCAN+rVV10": {"on_each_pair's_order": {"agree": 3, "disagree": 0}, "mean_difference": -2.54, "mean_absolute_difference_as_percent_of_the_mean_size": 42.5}}}, {"quantity": "the reaction energy, to the product in the gas, in eV", "methods_and_checks": [{"for": ["Re on Re(0001)", "Ru on Ru(0001)"], "about": "Plane-wave PAW DFT on slabs in the DFT code, with no zero-point terms. A learned potential proposed the structures, r²SCAN+rVV10 converged them, and any other method is a single point on those. This sort of step hasn't been checked against measurements. In a related check of 14 measured bonds of H, O, Cl and I atoms to metals, r²SCAN+rVV10 overbound by a mean 12% (28% in the four with a halogen), where RPBE erred by 5%. RPBE has no dispersion term, so can put a state that dispersion binds, as it does a large adsorbed molecule, far too high. The methods' agreement is therefore also counted without it."}, {"for": ["Ru on Ru(10-10)"], "about": "Plane-wave PAW DFT on slabs in the DFT code, with no zero-point terms. A learned potential proposed the structures, r²SCAN+rVV10 converged them, and any other method is a single point on those. This sort of step hasn't been checked against measurements. In a related check of 14 measured bonds of H, O, Cl and I atoms to metals, r²SCAN+rVV10 overbound by a mean 12% (28% in the four with a halogen), where RPBE erred by 5%. The methods' agreement is therefore also counted without them."}], "agreement": {"margin": 0.03, "all methods but RPBE": {"on_each_pair's_order": {"agree": 3, "disagree": 0}}, "all methods": {"on_each_pair's_order": {"agree": 3, "disagree": 0}}, "rev-vdW-DF2 against r²SCAN+rVV10": {"on_each_pair's_order": {"agree": 3, "disagree": 0}, "mean_difference": -0.623, "mean_absolute_difference_as_percent_of_the_mean_size": 9.4}, "RPBE against r²SCAN+rVV10": {"on_each_pair's_order": {"agree": 3, "disagree": 0}, "mean_difference": -2.43, "mean_absolute_difference_as_percent_of_the_mean_size": 36.7}}}]}